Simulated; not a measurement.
{"material": "amorphous Ga₀.₆Ba₀.₄O₁.₃ on 4H-SiC", "family": "amorphous insulators on GaN and silicon carbide", "design": {"channel": "4H-SiC", "host": "Ga", "guest": "Ba", "share": 0.4, "nitrogen": 0}, "what": "one periodic stack of amorphous Ga₀.₆Ba₀.₄O₁.₃ and 4H-SiC(0001), with two interfaces", "formula": "Ba17Ga26C120H24O68Si120", "method": "Quenched from the melt with the learned potential PET-MAD, and partly relaxed in r²SCAN with the channel's inner planes held. The barriers use this stack's line-up, HSE06 edges for the channel, and dielectric-dependent PBE0 edges for the vibrating glass. The channel is two mirrored halves, whose backs are capped with hydrogen and face each other across a gap.", "check_against_measurements": {"summary": "Barriers for holes were compared with 18 photoemission values from three groups, mostly of simple oxides on GaN. A change of insulator within one group's values was 0.63 eV off, against 1.03 eV for predicting no change, but among the metal oxides alone it was hardly better than predicting no change. Barriers for electrons failed the same check (1.6 eV off, no better than no change), and oxynitrides, the interface's own dipole and the other properties are unchecked.", "properties": {"barrier for holes": {"bar": "missed, with an error in a change of 0.63 eV, where 0.5 was allowed and predicting no change gives 1.03", "least_change_taken_as_resolved": "0.65 eV"}}, "failed": {"barrier for electrons": "an error in a change of 1.63 eV, against a bar of 0.50 and 1.60 for predicting no change"}}, "known_limit": "Against 12 measured cases on GaN and SiC, ten of this method's conduction edges were within about 0.8 eV, as often high as low. MgO's was about 3 eV too low, and that of an oxide of Al and Ti 1.5 eV too high. So a change in the barrier for electrons between insulators was no better than predicting none.", "caveats": ["By our own rule, a cell is partly crystallised if its cations' strongest Bragg peak is over half a perfect crystal's. Glassy ones have 0.15 to 0.4 of it, and some lie between.", "The hybrid's gaps of these glasses can miss those of real films by about 2 eV either way. Silica's is 9.9 eV against a measured 8.9 (Afanas'ev and Stesmans, 2000), and MgO's barriers on GaN are 2.3 eV for holes and 0.1 for electrons, against a measured 1.2 and 2.8 (Supardan and colleagues, 2019)."], "quench_ps": 13.8, "partly_crystallised": false, "strongest_bragg_peak_of_the_cations": 0.278, "barriers_ev": {"electrons": -0.61, "holes": 2.652}, "r2scan_gap_at_one_k_point_ev": 1.511, "largest_force_left_ev_angstrom": 0.137, "structure_from_learned_potential": {"lattice_angstrom": [[9.228, 5.328, 0.0], [-9.228, 5.328, 0.0], [0.0, 0.0, 47.609]], "sites_fractional": [["Si", 0.9975, 0.4982, 0.5773], ["Si", 0.1667, 0.833, 0.5736], ["Si", 0.9993, 0.0017, 0.5742], ["Si", 0.1667, 0.3335, 0.5761], ["Si", 0.3341, 0.6705, 0.5768], ["Si", 0.3349, 0.1686, 0.5746], ["Si", 0.4994, 0.4978, 0.5772], ["Si", 0.6694, 0.8389, 0.5765], ["Si", 0.4971, 0.0003, 0.5729], ["Si", 0.6645, 0.3287, 0.5784], ["Si", 0.8309, 0.6698, 0.5785], ["Si", 0.8303, 0.1645, 0.5758], ["C", 0.1647, 0.6644, 0.5631], ["C", 0.331, 0.0003, 0.5607], ["C", 0.1677, 0.1689, 0.5619], ["C", 0.3328, 0.5018, 0.5636], ["C", 0.4994, 0.8335, 0.5621], ["C", 0.5023, 0.3333, 0.5629], ["C", 0.6653, 0.668, 0.5635], ["C", 0.8344, 0.0028, 0.562], ["C", 0.6668, 0.1667, 0.5623], ["C", 0.8311, 0.4997, 0.5647], ["C", 0.999, 0.8332, 0.5625], ["C", 0.9982, 0.3325, 0.5632], ["Si", 0.166, 0.6656, 0.523], ["Si", 0.3327, 0.0002, 0.5219], ["Si", 0.1669, 0.1674, 0.5226], ["Si", 0.3335, 0.5006, 0.5235], ["Si", 0.4999, 0.8326, 0.5228], ["Si", 0.5011, 0.3338, 0.5232], ["Si", 0.6664, 0.6667, 0.5237], ["Si", 0.8333, 0.0005, 0.5226], ["Si", 0.6672, 0.1673, 0.5227], ["Si", 0.8324, 0.4999, 0.5241], ["Si", 0.9992, 0.8327, 0.5228], ["Si", 0.9995, 0.3331, 0.5232], ["C", 0.1667, 0.5, 0.5096], ["C", 0.3333, 0.8333, 0.5096], ["C", 0.1667, 1.0, 0.5096], ["C", 0.3333, 0.3333, 0.5096], ["C", 0.5, 0.6667, 0.5096], ["C", 0.5, 0.1667, 0.5096], ["C", 0.6667, 0.5, 0.5096], ["C", 0.8333, 0.8333, 0.5096], ["C", 0.6667, 1.0, 0.5096], ["C", 0.8333, 0.3333, 0.5096], ["C", 0.0, 0.6667, 0.5096], ["C", 0.0, 0.1667, 0.5096], ["Si", 0.1667, 0.5, 0.4698], ["Si", 0.3333, 0.8333, 0.4698], ["Si", 0.1667, 1.0, 0.4698], ["Si", 0.3333, 0.3333, 0.4698], ["Si", 0.5, 0.6667, 0.4698], ["Si", 0.5, 0.1667, 0.4698], ["Si", 0.6667, 0.5, 0.4698], ["Si", 0.8333, 0.8333, 0.4698], ["Si", 0.6667, 1.0, 0.4698], ["Si", 0.8333, 0.3333, 0.4698], ["Si", 0.0, 0.6667, 0.4698], ["Si", 0.0, 0.1667, 0.4698], ["C", 0.1667, 0.6667, 0.4566], ["C", 0.3333, 0.0, 0.4566], ["C", 0.1667, 0.1667, 0.4566], ["C", 0.3333, 0.5, 0.4566], ["C", 0.5, 0.8333, 0.4566], ["C", 0.5, 0.3333, 0.4566], ["C", 0.6667, 0.6667, 0.4566], ["C", 0.8333, 0.0, 0.4566], ["C", 0.6667, 0.1667, 0.4566], ["C", 0.8333, 0.5, 0.4566], ["C", 0.0, 0.8333, 0.4566], ["C", 0.0, 0.3333, 0.4566], ["Si", 0.1667, 0.6667, 0.4169], ["Si", 0.3333, 0.0, 0.4169], ["Si", 0.1667, 0.1667, 0.4169], ["Si", 0.3333, 0.5, 0.4169], ["Si", 0.5, 0.8333, 0.4169], ["Si", 0.5, 0.3333, 0.4169], ["Si", 0.6667, 0.6667, 0.4169], ["Si", 0.8333, 0.0, 0.4169], ["Si", 0.6667, 0.1667, 0.4169], ["Si", 0.8333, 0.5, 0.4169], ["Si", 0.0, 0.8333, 0.4169], ["Si", 0.0, 0.3333, 0.4169], ["C", 1.0, 0.5, 0.4038], ["C", 0.1667, 0.8333, 0.4038], ["C", 0.0, 0.0, 0.4038], ["C", 0.1667, 0.3333, 0.4038], ["C", 0.3333, 0.6667, 0.4038], ["C", 0.3333, 0.1667, 0.4038], ["C", 0.5, 0.5, 0.4038], ["C", 0.6667, 0.8333, 0.4038], ["C", 0.5, 1.0, 0.4038], ["C", 0.6667, 0.3333, 0.4038], ["C", 0.8333, 0.6667, 0.4038], ["C", 0.8333, 0.1667, 0.4038], ["Si", 1.0, 0.5, 0.3641], ["Si", 0.1667, 0.8333, 0.3641], ["Si", 0.0, 0.0, 0.3641], ["Si", 0.1667, 0.3333, 0.3641], ["Si", 0.3333, 0.6667, 0.3641], ["Si", 0.3333, 0.1667, 0.3641], ["Si", 0.5, 0.5, 0.3641], ["Si", 0.6667, 0.8333, 0.3641], ["Si", 0.5, 1.0, 0.3641], ["Si", 0.6667, 0.3333, 0.3641], ["Si", 0.8333, 0.6667, 0.3641], ["Si", 0.8333, 0.1667, 0.3641], ["C", 0.1667, 0.6667, 0.3508], ["C", 0.3333, 0.0, 0.3508], ["C", 0.1667, 0.1667, 0.3508], ["C", 0.3333, 0.5, 0.3508], ["C", 0.5, 0.8333, 0.3508], ["C", 0.5, 0.3333, 0.3508], ["C", 0.6667, 0.6667, 0.3508], ["C", 0.8333, 0.0, 0.3508], ["C", 0.6667, 0.1667, 0.3508], ["C", 0.8333, 0.5, 0.3508], ["C", 0.0, 0.8333, 0.3508], ["C", 0.0, 0.3333, 0.3508], ["H", 0.1667, 0.6667, 0.3283], ["H", 0.3333, 0.0, 0.3283], ["H", 0.1667, 0.1667, 0.3283], ["H", 0.3333, 0.5, 0.3283], ["H", 0.5, 0.8333, 0.3283], ["H", 0.5, 0.3333, 0.3283], ["H", 0.6667, 0.6667, 0.3283], ["H", 0.8333, 0.0, 0.3283], ["H", 0.6667, 0.1667, 0.3283], ["H", 0.8333, 0.5, 0.3283], ["H", 0.0, 0.8333, 0.3283], ["H", 0.0, 0.3333, 0.3283], ["Si", 0.9946, 0.5012, 0.0009], ["Si", 0.1739, 0.8453, 0.9985], ["Si", 0.0006, 0.0037, 0.9987], ["Si", 0.1597, 0.3355, 0.9982], ["Si", 0.3321, 0.6677, 0.0082], ["Si", 0.3365, 0.1776, 0.0003], ["Si", 0.5012, 0.5099, 0.9978], ["Si", 0.6757, 0.8384, 0.9992], ["Si", 0.5012, 0.006, 0.0003], ["Si", 0.6676, 0.3331, 0.9998], ["Si", 0.8334, 0.6671, 0.9975], ["Si", 0.8323, 0.1664, 0.001], ["C", 0.1666, 0.6726, 0.0126], ["C", 0.3361, 0.0071, 0.0134], ["C", 0.1663, 0.1722, 0.0125], ["C", 0.3304, 0.4998, 0.0131], ["C", 0.502, 0.8358, 0.0122], ["C", 0.5035, 0.3425, 0.0126], ["C", 0.6687, 0.6707, 0.0126], ["C", 0.8355, 0.0025, 0.014], ["C", 0.6664, 0.1669, 0.0141], ["C", 0.8311, 0.5018, 0.0136], ["C", 0.003, 0.8361, 0.0116], ["C", 0.9977, 0.3358, 0.0136], ["Si", 0.1656, 0.6679, 0.0535], ["Si", 0.3335, 0.0018, 0.0528], ["Si", 0.166, 0.1674, 0.0522], ["Si", 0.3328, 0.4985, 0.0533], ["Si", 0.5016, 0.8345, 0.0534], ["Si", 0.5013, 0.3357, 0.0523], ["Si", 0.6678, 0.6671, 0.0521], ["Si", 0.8342, 0.0, 0.0529], ["Si", 0.6666, 0.1672, 0.0531], ["Si", 0.8321, 0.5, 0.0527], ["Si", 0.0004, 0.834, 0.0518], ["Si", 0.9992, 0.333, 0.0529], ["C", 0.1667, 0.5, 0.066], ["C", 0.3333, 0.8333, 0.066], ["C", 0.1667, 1.0, 0.066], ["C", 0.3333, 0.3333, 0.066], ["C", 0.5, 0.6667, 0.066], ["C", 0.5, 0.1667, 0.066], ["C", 0.6667, 0.5, 0.066], ["C", 0.8333, 0.8333, 0.066], ["C", 0.6667, 1.0, 0.066], ["C", 0.8333, 0.3333, 0.066], ["C", 0.0, 0.6667, 0.066], ["C", 0.0, 0.1667, 0.066], ["Si", 0.1667, 0.5, 0.1058], ["Si", 0.3333, 0.8333, 0.1058], ["Si", 0.1667, 1.0, 0.1058], ["Si", 0.3333, 0.3333, 0.1058], ["Si", 0.5, 0.6667, 0.1058], ["Si", 0.5, 0.1667, 0.1058], ["Si", 0.6667, 0.5, 0.1058], ["Si", 0.8333, 0.8333, 0.1058], ["Si", 0.6667, 1.0, 0.1058], ["Si", 0.8333, 0.3333, 0.1058], ["Si", 0.0, 0.6667, 0.1058], ["Si", 0.0, 0.1667, 0.1058], ["C", 0.1667, 0.6667, 0.119], ["C", 0.3333, 0.0, 0.119], ["C", 0.1667, 0.1667, 0.119], ["C", 0.3333, 0.5, 0.119], ["C", 0.5, 0.8333, 0.119], ["C", 0.5, 0.3333, 0.119], ["C", 0.6667, 0.6667, 0.119], ["C", 0.8333, 0.0, 0.119], ["C", 0.6667, 0.1667, 0.119], ["C", 0.8333, 0.5, 0.119], ["C", 0.0, 0.8333, 0.119], ["C", 0.0, 0.3333, 0.119], ["Si", 0.1667, 0.6667, 0.1587], ["Si", 0.3333, 0.0, 0.1587], ["Si", 0.1667, 0.1667, 0.1587], ["Si", 0.3333, 0.5, 0.1587], ["Si", 0.5, 0.8333, 0.1587], ["Si", 0.5, 0.3333, 0.1587], ["Si", 0.6667, 0.6667, 0.1587], ["Si", 0.8333, 0.0, 0.1587], ["Si", 0.6667, 0.1667, 0.1587], ["Si", 0.8333, 0.5, 0.1587], ["Si", 0.0, 0.8333, 0.1587], ["Si", 0.0, 0.3333, 0.1587], ["C", 1.0, 0.5, 0.1718], ["C", 0.1667, 0.8333, 0.1718], ["C", 0.0, 0.0, 0.1718], ["C", 0.1667, 0.3333, 0.1718], ["C", 0.3333, 0.6667, 0.1718], ["C", 0.3333, 0.1667, 0.1718], ["C", 0.5, 0.5, 0.1718], ["C", 0.6667, 0.8333, 0.1718], ["C", 0.5, 1.0, 0.1718], ["C", 0.6667, 0.3333, 0.1718], ["C", 0.8333, 0.6667, 0.1718], ["C", 0.8333, 0.1667, 0.1718], ["Si", 1.0, 0.5, 0.2115], ["Si", 0.1667, 0.8333, 0.2115], ["Si", 0.0, 0.0, 0.2115], ["Si", 0.1667, 0.3333, 0.2115], ["Si", 0.3333, 0.6667, 0.2115], ["Si", 0.3333, 0.1667, 0.2115], ["Si", 0.5, 0.5, 0.2115], ["Si", 0.6667, 0.8333, 0.2115], ["Si", 0.5, 1.0, 0.2115], ["Si", 0.6667, 0.3333, 0.2115], ["Si", 0.8333, 0.6667, 0.2115], ["Si", 0.8333, 0.1667, 0.2115], ["C", 0.1667, 0.6667, 0.2248], ["C", 0.3333, 0.0, 0.2248], ["C", 0.1667, 0.1667, 0.2248], ["C", 0.3333, 0.5, 0.2248], ["C", 0.5, 0.8333, 0.2248], ["C", 0.5, 0.3333, 0.2248], ["C", 0.6667, 0.6667, 0.2248], ["C", 0.8333, 0.0, 0.2248], ["C", 0.6667, 0.1667, 0.2248], ["C", 0.8333, 0.5, 0.2248], ["C", 0.0, 0.8333, 0.2248], ["C", 0.0, 0.3333, 0.2248], ["H", 0.1667, 0.6667, 0.2473], ["H", 0.3333, 0.0, 0.2473], ["H", 0.1667, 0.1667, 0.2473], ["H", 0.3333, 0.5, 0.2473], ["H", 0.5, 0.8333, 0.2473], ["H", 0.5, 0.3333, 0.2473], ["H", 0.6667, 0.6667, 0.2473], ["H", 0.8333, 0.0, 0.2473], ["H", 0.6667, 0.1667, 0.2473], ["H", 0.8333, 0.5, 0.2473], ["H", 0.0, 0.8333, 0.2473], ["H", 0.0, 0.3333, 0.2473], ["O", 0.5739, 0.9884, 0.7342], ["O", 0.8258, 0.1575, 0.9666], ["Ba", 0.5358, 0.6797, 0.6418], ["Ga", 0.3358, 0.0425, 0.9459], ["Ba", 0.3233, 0.3144, 0.653], ["O", 0.4, 0.0508, 0.859], ["Ga", 0.4313, 0.3926, 0.765], ["O", 0.9914, 0.0047, 0.965], ["Ga", 0.2036, 0.9262, 0.8403], ["Ba", 0.4488, 0.7454, 0.9361], ["Ba", 0.5351, 0.5046, 0.8426], ["Ga", 0.1643, 0.9983, 0.6219], ["O", 0.7782, 0.6272, 0.8768], ["O", 0.9463, 0.7768, 0.6892], ["O", 0.4506, 0.3358, 0.8853], ["O", 0.4557, 0.738, 0.7937], ["O", 0.5804, 0.5348, 0.7866], ["Ba", 0.7935, 0.1436, 0.7721], ["O", 0.2086, 0.7821, 0.6613], ["O", 0.8682, 0.8746, 0.912], ["O", 0.852, 0.3211, 0.922], ["O", 0.1479, 0.3484, 0.9646], ["O", 0.2653, 0.8168, 0.8226], ["O", 0.9659, 0.5394, 0.8471], ["Ga", 0.4896, 0.1641, 0.8262], ["O", 0.1561, 0.3273, 0.6107], ["Ga", 0.5623, 0.69, 0.7718], ["O", 0.534, 0.6756, 0.8912], ["O", 0.0067, 0.0045, 0.6087], ["O", 0.6348, 0.7738, 0.6976], ["O", 0.4978, 0.1264, 0.9208], ["O", 0.6674, 0.3117, 0.966], ["O", 0.8635, 0.3339, 0.7208], ["O", 0.661, 0.305, 0.6126], ["Ba", 0.6248, 0.4647, 0.9296], ["O", 0.7285, 0.8462, 0.7562], ["O", 0.0144, 0.289, 0.6647], ["Ba", 0.5196, 0.882, 0.8439], ["O", 0.7251, 0.2361, 0.6648], ["O", 0.1582, 0.0308, 0.6589], ["O", 0.4879, 0.5284, 0.9647], ["O", 0.5138, 0.9496, 0.655], ["O", 0.7039, 0.0262, 0.9192], ["O", 0.226, 0.0547, 0.9126], ["Ga", 0.8443, 0.9964, 0.9428], ["O", 0.1818, 0.8451, 0.6088], ["Ga", 0.672, 0.1624, 0.9437], ["Ga", 0.5163, 0.5718, 0.7035], ["O", 0.2023, 0.8625, 0.9638], ["O", 0.9951, 0.5119, 0.9674], ["Ga", 0.7281, 0.7689, 0.885], ["O", 0.4887, 0.4827, 0.6107], ["Ga", 0.0338, 0.4018, 0.9432], ["O", 0.9264, 0.3153, 0.8118], ["O", 0.9902, 0.0968, 0.8083], ["O", 0.6837, 0.8652, 0.6097], ["O", 0.9977, 0.4851, 0.6122], ["Ba", 0.3679, 0.9309, 0.7728], ["O", 0.0, 0.1578, 0.9143], ["O", 0.5008, 0.0071, 0.9658], ["Ga", 0.9269, 0.9438, 0.8343], ["O", 0.1192, 0.0117, 0.7612], ["Ga", 0.0483, 0.0167, 0.897], ["Ba", 0.3832, 0.7985, 0.6983], ["O", 0.3434, 0.1869, 0.9665], ["Ga", 0.8259, 0.3545, 0.8391], ["Ba", 0.1545, 0.3766, 0.7202], ["Ga", 0.0004, 0.3268, 0.6275], ["Ba", 0.9072, 0.7645, 0.7398], ["Ga", 0.1385, 0.8814, 0.6815], ["O", 0.2429, 0.3252, 0.7777], ["O", 0.326, 0.1594, 0.609], ["Ba", 0.8746, 0.9577, 0.6561], ["O", 0.0415, 0.0851, 0.861], ["O", 0.598, 0.4779, 0.687], ["Ba", 0.8411, 0.538, 0.6513], ["O", 0.2681, 0.2382, 0.7078], ["O", 0.2895, 0.1054, 0.8156], ["Ga", 0.4, 0.1511, 0.8907], ["O", 0.1971, 0.394, 0.845], ["O", 0.8262, 0.1683, 0.6118], ["O", 0.8607, 0.0721, 0.7064], ["O", 0.2467, 0.945, 0.7156], ["Ga", 0.6383, 0.1309, 0.6319], ["O", 0.8522, 0.2141, 0.8611], ["O", 0.1702, 0.5509, 0.9215], ["Ga", 0.0189, 0.2393, 0.8381], ["Ga", 0.8518, 0.1806, 0.8988], ["Ga", 0.2518, 0.1066, 0.7325], ["Ba", 0.2482, 0.3874, 0.8975], ["Ga", 0.1682, 0.1388, 0.791], ["O", 0.3478, 0.5413, 0.6861], ["Ga", 0.3445, 0.8482, 0.631], ["O", 0.6458, 0.3363, 0.8369], ["O", 0.7448, 0.8477, 0.8485], ["O", 0.338, 0.6907, 0.6114], ["Ga", 0.9403, 0.6897, 0.8547], ["Ga", 0.8568, 0.2311, 0.6895], ["O", 0.684, 0.8531, 0.9652], ["Ba", 0.1775, 0.5572, 0.8099], ["O", 0.834, 0.6809, 0.6122], ["O", 0.5709, 0.0805, 0.8055], ["O", 0.4554, 0.5515, 0.7414], ["O", 0.4279, 0.2229, 0.7547], ["Ba", 0.019, 0.6946, 0.9253], ["O", 0.0905, 0.8501, 0.8737], ["O", 0.4859, 0.0065, 0.6071], ["Ba", 0.5835, 0.2501, 0.7089], ["O", 0.8296, 0.6557, 0.9641], ["O", 0.9923, 0.8222, 0.8233], ["Ga", 0.6964, 0.9237, 0.7227]]}, "structure_after_r2scan": {"lattice_angstrom": [[9.228, 5.328, 0.0], [-9.228, 5.328, 0.0], [0.0, 0.0, 47.609]], "sites_fractional": [["Si", 0.9971, 0.4952, 0.5773], ["Si", 0.1668, 0.8307, 0.5732], ["Si", 0.9996, 0.0005, 0.574], ["Si", 0.1663, 0.332, 0.5754], ["Si", 0.3341, 0.6693, 0.5763], ["Si", 0.3343, 0.1661, 0.5744], ["Si", 0.4982, 0.4942, 0.5767], ["Si", 0.6684, 0.8359, 0.5764], ["Si", 0.4977, 0.998, 0.5726], ["Si", 0.6637, 0.3264, 0.578], ["Si", 0.8309, 0.6683, 0.5785], ["Si", 0.8301, 0.1623, 0.5752], ["C", 0.164, 0.6621, 0.563], ["C", 0.3315, 0.9984, 0.5607], ["C", 0.1677, 0.1674, 0.5618], ["C", 0.3329, 0.5005, 0.5635], ["C", 0.4998, 0.8319, 0.5619], ["C", 0.5016, 0.3307, 0.5627], ["C", 0.6648, 0.6655, 0.5636], ["C", 0.8338, 1.0, 0.562], ["C", 0.6665, 0.165, 0.5621], ["C", 0.8311, 0.4984, 0.565], ["C", 0.9991, 0.8318, 0.5626], ["C", 0.9977, 0.3306, 0.5629], ["Si", 0.1658, 0.6651, 0.5229], ["Si", 0.3328, 1.0, 0.5219], ["Si", 0.167, 0.1671, 0.5225], ["Si", 0.3336, 0.5005, 0.5233], ["Si", 0.5, 0.8323, 0.5226], ["Si", 0.5009, 0.3331, 0.5231], ["Si", 0.6663, 0.6663, 0.5237], ["Si", 0.8332, 1.0, 0.5226], ["Si", 0.6671, 0.1669, 0.5226], ["Si", 0.8324, 0.4996, 0.5241], ["Si", 0.9992, 0.8325, 0.5228], ["Si", 0.9994, 0.3328, 0.523], ["C", 0.1667, 0.5, 0.5096], ["C", 0.3333, 0.8333, 0.5096], ["C", 0.1667, 1.0, 0.5096], ["C", 0.3333, 0.3333, 0.5096], ["C", 0.5, 0.6667, 0.5096], ["C", 0.5, 0.1667, 0.5096], ["C", 0.6667, 0.5, 0.5096], ["C", 0.8333, 0.8333, 0.5096], ["C", 0.6667, 1.0, 0.5096], ["C", 0.8333, 0.3333, 0.5096], ["C", 0.0, 0.6667, 0.5096], ["C", 0.0, 0.1667, 0.5096], ["Si", 0.1667, 0.5, 0.4698], ["Si", 0.3333, 0.8333, 0.4698], ["Si", 0.1667, 1.0, 0.4698], ["Si", 0.3333, 0.3333, 0.4698], ["Si", 0.5, 0.6667, 0.4698], ["Si", 0.5, 0.1667, 0.4698], ["Si", 0.6667, 0.5, 0.4698], ["Si", 0.8333, 0.8333, 0.4698], ["Si", 0.6667, 1.0, 0.4698], ["Si", 0.8333, 0.3333, 0.4698], ["Si", 0.0, 0.6667, 0.4698], ["Si", 0.0, 0.1667, 0.4698], ["C", 0.1667, 0.6667, 0.4566], ["C", 0.3333, 0.0, 0.4566], ["C", 0.1667, 0.1667, 0.4566], ["C", 0.3333, 0.5, 0.4566], ["C", 0.5, 0.8333, 0.4566], ["C", 0.5, 0.3333, 0.4566], ["C", 0.6667, 0.6667, 0.4566], ["C", 0.8333, 0.0, 0.4566], ["C", 0.6667, 0.1667, 0.4566], ["C", 0.8333, 0.5, 0.4566], ["C", 0.0, 0.8333, 0.4566], ["C", 0.0, 0.3333, 0.4566], ["Si", 0.1667, 0.6667, 0.4169], ["Si", 0.3333, 0.0, 0.4169], ["Si", 0.1667, 0.1667, 0.4169], ["Si", 0.3333, 0.5, 0.4169], ["Si", 0.5, 0.8333, 0.4169], ["Si", 0.5, 0.3333, 0.4169], ["Si", 0.6667, 0.6667, 0.4169], ["Si", 0.8333, 0.0, 0.4169], ["Si", 0.6667, 0.1667, 0.4169], ["Si", 0.8333, 0.5, 0.4169], ["Si", 0.0, 0.8333, 0.4169], ["Si", 0.0, 0.3333, 0.4169], ["C", 1.0, 0.5, 0.4038], ["C", 0.1667, 0.8333, 0.4038], ["C", 0.0, 0.0, 0.4038], ["C", 0.1667, 0.3333, 0.4038], ["C", 0.3333, 0.6667, 0.4038], ["C", 0.3333, 0.1667, 0.4038], ["C", 0.5, 0.5, 0.4038], ["C", 0.6667, 0.8333, 0.4038], ["C", 0.5, 1.0, 0.4038], ["C", 0.6667, 0.3333, 0.4038], ["C", 0.8333, 0.6667, 0.4038], ["C", 0.8333, 0.1667, 0.4038], ["Si", 1.0, 0.5, 0.3641], ["Si", 0.1667, 0.8333, 0.3641], ["Si", 0.0, 0.0, 0.3641], ["Si", 0.1667, 0.3333, 0.3641], ["Si", 0.3333, 0.6667, 0.3641], ["Si", 0.3333, 0.1667, 0.3641], ["Si", 0.5, 0.5, 0.3641], ["Si", 0.6667, 0.8333, 0.3641], ["Si", 0.5, 1.0, 0.3641], ["Si", 0.6667, 0.3333, 0.3641], ["Si", 0.8333, 0.6667, 0.3641], ["Si", 0.8333, 0.1667, 0.3641], ["C", 0.1667, 0.6667, 0.3508], ["C", 0.3333, 0.0, 0.3508], ["C", 0.1667, 0.1667, 0.3508], ["C", 0.3333, 0.5, 0.3508], ["C", 0.5, 0.8333, 0.3508], ["C", 0.5, 0.3333, 0.3508], ["C", 0.6667, 0.6667, 0.3508], ["C", 0.8333, 0.0, 0.3508], ["C", 0.6667, 0.1667, 0.3508], ["C", 0.8333, 0.5, 0.3508], ["C", 0.0, 0.8333, 0.3508], ["C", 0.0, 0.3333, 0.3508], ["H", 0.1667, 0.6667, 0.3283], ["H", 0.3333, 0.0, 0.3283], ["H", 0.1667, 0.1667, 0.3283], ["H", 0.3333, 0.5, 0.3283], ["H", 0.5, 0.8333, 0.3283], ["H", 0.5, 0.3333, 0.3283], ["H", 0.6667, 0.6667, 0.3283], ["H", 0.8333, 0.0, 0.3283], ["H", 0.6667, 0.1667, 0.3283], ["H", 0.8333, 0.5, 0.3283], ["H", 0.0, 0.8333, 0.3283], ["H", 0.0, 0.3333, 0.3283], ["Si", 0.9952, 0.4985, 0.0006], ["Si", 0.1737, 0.842, 0.9988], ["Si", 0.0006, 0.0012, 0.9986], ["Si", 0.1603, 0.3332, 0.9984], ["Si", 0.3314, 0.6651, 0.0082], ["Si", 0.3363, 0.1745, 0.9998], ["Si", 0.5004, 0.5069, 0.9978], ["Si", 0.6729, 0.8341, 0.0001], ["Si", 0.5011, 0.0032, 0.0006], ["Si", 0.668, 0.3306, 0.9998], ["Si", 0.832, 0.6639, 0.9974], ["Si", 0.8325, 0.1642, 0.0013], ["C", 0.1659, 0.6698, 0.0127], ["C", 0.3361, 0.0051, 0.0133], ["C", 0.1667, 0.1695, 0.0122], ["C", 0.3303, 0.4977, 0.0131], ["C", 0.5012, 0.8337, 0.0125], ["C", 0.5032, 0.3396, 0.0122], ["C", 0.668, 0.6676, 0.0127], ["C", 0.8352, 0.0, 0.0139], ["C", 0.6667, 0.1649, 0.0141], ["C", 0.8315, 0.4996, 0.0133], ["C", 0.0022, 0.8336, 0.0113], ["C", 0.9977, 0.3334, 0.0135], ["Si", 0.1655, 0.6672, 0.0535], ["Si", 0.3335, 0.0015, 0.0528], ["Si", 0.1661, 0.1669, 0.0521], ["Si", 0.3328, 0.4983, 0.0534], ["Si", 0.501, 0.8338, 0.0536], ["Si", 0.5014, 0.3353, 0.0521], ["Si", 0.6676, 0.6663, 0.0522], ["Si", 0.8343, 0.9996, 0.0529], ["Si", 0.6666, 0.1668, 0.0531], ["Si", 0.8321, 0.4995, 0.0525], ["Si", 0.0003, 0.8336, 0.0517], ["Si", 0.999, 0.3325, 0.0528], ["C", 0.1667, 0.5, 0.066], ["C", 0.3333, 0.8333, 0.066], ["C", 0.1667, 1.0, 0.066], ["C", 0.3333, 0.3333, 0.066], ["C", 0.5, 0.6667, 0.066], ["C", 0.5, 0.1667, 0.066], ["C", 0.6667, 0.5, 0.066], ["C", 0.8333, 0.8333, 0.066], ["C", 0.6667, 1.0, 0.066], ["C", 0.8333, 0.3333, 0.066], ["C", 0.0, 0.6667, 0.066], ["C", 0.0, 0.1667, 0.066], ["Si", 0.1667, 0.5, 0.1058], ["Si", 0.3333, 0.8333, 0.1058], ["Si", 0.1667, 1.0, 0.1058], ["Si", 0.3333, 0.3333, 0.1058], ["Si", 0.5, 0.6667, 0.1058], ["Si", 0.5, 0.1667, 0.1058], ["Si", 0.6667, 0.5, 0.1058], ["Si", 0.8333, 0.8333, 0.1058], ["Si", 0.6667, 1.0, 0.1058], ["Si", 0.8333, 0.3333, 0.1058], ["Si", 0.0, 0.6667, 0.1058], ["Si", 0.0, 0.1667, 0.1058], ["C", 0.1667, 0.6667, 0.119], ["C", 0.3333, 0.0, 0.119], ["C", 0.1667, 0.1667, 0.119], ["C", 0.3333, 0.5, 0.119], ["C", 0.5, 0.8333, 0.119], ["C", 0.5, 0.3333, 0.119], ["C", 0.6667, 0.6667, 0.119], ["C", 0.8333, 0.0, 0.119], ["C", 0.6667, 0.1667, 0.119], ["C", 0.8333, 0.5, 0.119], ["C", 0.0, 0.8333, 0.119], ["C", 0.0, 0.3333, 0.119], ["Si", 0.1667, 0.6667, 0.1587], ["Si", 0.3333, 0.0, 0.1587], ["Si", 0.1667, 0.1667, 0.1587], ["Si", 0.3333, 0.5, 0.1587], ["Si", 0.5, 0.8333, 0.1587], ["Si", 0.5, 0.3333, 0.1587], ["Si", 0.6667, 0.6667, 0.1587], ["Si", 0.8333, 0.0, 0.1587], ["Si", 0.6667, 0.1667, 0.1587], ["Si", 0.8333, 0.5, 0.1587], ["Si", 0.0, 0.8333, 0.1587], ["Si", 0.0, 0.3333, 0.1587], ["C", 1.0, 0.5, 0.1718], ["C", 0.1667, 0.8333, 0.1718], ["C", 0.0, 0.0, 0.1718], ["C", 0.1667, 0.3333, 0.1718], ["C", 0.3333, 0.6667, 0.1718], ["C", 0.3333, 0.1667, 0.1718], ["C", 0.5, 0.5, 0.1718], ["C", 0.6667, 0.8333, 0.1718], ["C", 0.5, 1.0, 0.1718], ["C", 0.6667, 0.3333, 0.1718], ["C", 0.8333, 0.6667, 0.1718], ["C", 0.8333, 0.1667, 0.1718], ["Si", 1.0, 0.5, 0.2115], ["Si", 0.1667, 0.8333, 0.2115], ["Si", 0.0, 0.0, 0.2115], ["Si", 0.1667, 0.3333, 0.2115], ["Si", 0.3333, 0.6667, 0.2115], ["Si", 0.3333, 0.1667, 0.2115], ["Si", 0.5, 0.5, 0.2115], ["Si", 0.6667, 0.8333, 0.2115], ["Si", 0.5, 1.0, 0.2115], ["Si", 0.6667, 0.3333, 0.2115], ["Si", 0.8333, 0.6667, 0.2115], ["Si", 0.8333, 0.1667, 0.2115], ["C", 0.1667, 0.6667, 0.2248], ["C", 0.3333, 0.0, 0.2248], ["C", 0.1667, 0.1667, 0.2248], ["C", 0.3333, 0.5, 0.2248], ["C", 0.5, 0.8333, 0.2248], ["C", 0.5, 0.3333, 0.2248], ["C", 0.6667, 0.6667, 0.2248], ["C", 0.8333, 0.0, 0.2248], ["C", 0.6667, 0.1667, 0.2248], ["C", 0.8333, 0.5, 0.2248], ["C", 0.0, 0.8333, 0.2248], ["C", 0.0, 0.3333, 0.2248], ["H", 0.1667, 0.6667, 0.2473], ["H", 0.3333, 0.0, 0.2473], ["H", 0.1667, 0.1667, 0.2473], ["H", 0.3333, 0.5, 0.2473], ["H", 0.5, 0.8333, 0.2473], ["H", 0.5, 0.3333, 0.2473], ["H", 0.6667, 0.6667, 0.2473], ["H", 0.8333, 0.0, 0.2473], ["H", 0.6667, 0.1667, 0.2473], ["H", 0.8333, 0.5, 0.2473], ["H", 0.0, 0.8333, 0.2473], ["H", 0.0, 0.3333, 0.2473], ["O", 0.5729, 0.9519, 0.7331], ["O", 0.8247, 0.1507, 0.9666], ["Ba", 0.525, 0.6635, 0.6402], ["Ga", 0.3431, 0.0355, 0.9465], ["Ba", 0.305, 0.2998, 0.6521], ["O", 0.4159, 0.0273, 0.8596], ["Ga", 0.4517, 0.3609, 0.7641], ["O", 0.9906, 0.0021, 0.9646], ["Ga", 0.2255, 0.886, 0.8415], ["Ba", 0.4518, 0.7422, 0.9352], ["Ba", 0.5667, 0.4903, 0.8412], ["Ga", 0.1631, 0.9923, 0.6213], ["O", 0.8064, 0.6166, 0.8798], ["O", 0.945, 0.7548, 0.6898], ["O", 0.455, 0.3166, 0.8826], ["O", 0.472, 0.7012, 0.7938], ["O", 0.6033, 0.5055, 0.7848], ["Ba", 0.7978, 0.133, 0.7674], ["O", 0.2056, 0.7607, 0.6605], ["O", 0.8771, 0.8793, 0.9127], ["O", 0.8556, 0.3163, 0.9215], ["O", 0.1493, 0.3431, 0.9647], ["O", 0.29, 0.7878, 0.8208], ["O", 0.9688, 0.5058, 0.8425], ["Ga", 0.4989, 0.1353, 0.826], ["O", 0.1558, 0.326, 0.6101], ["Ga", 0.5764, 0.6573, 0.7705], ["O", 0.5533, 0.6616, 0.8922], ["O", 0.0089, 0.005, 0.6086], ["O", 0.6295, 0.7457, 0.6948], ["O", 0.5026, 0.1198, 0.9207], ["O", 0.6697, 0.3082, 0.9658], ["O", 0.8948, 0.3156, 0.7225], ["O", 0.6594, 0.3013, 0.6125], ["Ba", 0.6202, 0.4538, 0.9301], ["O", 0.7363, 0.8135, 0.7534], ["O", 0.0213, 0.2719, 0.6636], ["Ba", 0.5441, 0.8606, 0.8415], ["O", 0.745, 0.2341, 0.6638], ["O", 0.1557, 0.0105, 0.6588], ["O", 0.4864, 0.5232, 0.9644], ["O", 0.4995, 0.9676, 0.6571], ["O", 0.7129, 0.0219, 0.9195], ["O", 0.2284, 0.038, 0.9119], ["Ga", 0.8336, 0.9834, 0.9451], ["O", 0.1817, 0.8407, 0.6085], ["Ga", 0.677, 0.1608, 0.944], ["Ga", 0.5185, 0.544, 0.702], ["O", 0.2047, 0.8578, 0.9641], ["O", 0.9982, 0.5065, 0.9669], ["Ga", 0.7476, 0.7547, 0.8858], ["O", 0.4863, 0.4738, 0.6103], ["Ga", 0.0408, 0.3983, 0.9427], ["O", 0.9338, 0.2768, 0.8103], ["O", 0.0067, 0.0663, 0.8098], ["O", 0.6786, 0.8572, 0.61], ["O", 0.9957, 0.4779, 0.6122], ["Ba", 0.3787, 0.9066, 0.7722], ["O", 0.0227, 0.1799, 0.913], ["O", 0.5027, 0.0032, 0.9658], ["Ga", 0.9483, 0.9165, 0.8361], ["O", 0.1285, 0.983, 0.7622], ["Ga", 0.0578, 0.033, 0.9015], ["Ba", 0.3787, 0.7704, 0.6969], ["O", 0.3443, 0.1805, 0.9657], ["Ga", 0.8315, 0.3194, 0.8364], ["Ba", 0.1652, 0.348, 0.7229], ["Ga", 0.9982, 0.3184, 0.6273], ["Ba", 0.9194, 0.7362, 0.7405], ["Ga", 0.1353, 0.859, 0.6808], ["O", 0.2654, 0.2959, 0.7782], ["O", 0.3249, 0.1539, 0.6089], ["Ba", 0.8689, 0.9321, 0.6545], ["O", 0.0497, 0.0593, 0.863], ["O", 0.5886, 0.4434, 0.6842], ["Ba", 0.8348, 0.5259, 0.65], ["O", 0.2706, 0.2053, 0.7075], ["O", 0.3039, 0.0719, 0.8152], ["Ga", 0.4033, 0.1328, 0.8896], ["O", 0.1996, 0.3665, 0.845], ["O", 0.8252, 0.1638, 0.6112], ["O", 0.8546, 0.0464, 0.7041], ["O", 0.2451, 0.9152, 0.7151], ["Ga", 0.6419, 0.1308, 0.6311], ["O", 0.8537, 0.1844, 0.8605], ["O", 0.178, 0.5467, 0.9211], ["Ga", 0.0248, 0.2074, 0.8386], ["Ga", 0.8592, 0.177, 0.8989], ["Ga", 0.2553, 0.0774, 0.7331], ["Ba", 0.2722, 0.3996, 0.8962], ["Ga", 0.1827, 0.1102, 0.7923], ["O", 0.3449, 0.5156, 0.6874], ["Ga", 0.3429, 0.8471, 0.6307], ["O", 0.6552, 0.3098, 0.8347], ["O", 0.7611, 0.8154, 0.848], ["O", 0.3395, 0.6904, 0.6111], ["Ga", 0.9649, 0.6577, 0.8573], ["Ga", 0.8692, 0.2188, 0.6894], ["O", 0.6767, 0.8435, 0.9658], ["Ba", 0.19, 0.5236, 0.8084], ["O", 0.8339, 0.6813, 0.6124], ["O", 0.5835, 0.0568, 0.8044], ["O", 0.4681, 0.5178, 0.7406], ["O", 0.4416, 0.1912, 0.7519], ["Ba", 0.023, 0.6922, 0.9266], ["O", 0.1331, 0.7917, 0.8748], ["O", 0.4906, 0.0001, 0.607], ["Ba", 0.5396, 0.1887, 0.6983], ["O", 0.825, 0.6502, 0.9639], ["O", 0.0176, 0.7975, 0.8268], ["Ga", 0.6982, 0.8918, 0.7209]]}, "definitions": "The barrier for holes is the channel's valence edge less the insulator's, and that for electrons is the insulator's conduction edge less the channel's. By our own rule, the glass's valence edge passes over one filled level for every 20 anions, which in oxides usually puts it 0.2 to 0.7 eV under the highest, and with nitrogen can put it further. Its conduction edge passes over up to as many empty levels that are spread over fewer than ten atoms.", "run_times": ["r²SCAN and HSE06 on the channel's crystal (8 atoms): 8 s on 16 vCPUs (Intel Xeon).", "melt, quench and vibrations of the glass with PET-MAD, 6 runs (108 atoms): 1,372 to 1,955 s each on 4 vCPUs (AMD EPYC).", "r²SCAN relaxation of the glass in the DFT code, 6 runs (108 atoms): 368 to 705 s each on 16 vCPUs (Intel Xeon).", "levels of the glass in the DFT code, once with HSE06 and twice with dielectric-dependent PBE0, 6 runs (108 atoms): 578 to 1,204 s each on 16 vCPUs (Intel Xeon).", "melt and quench of the insulator on the channel with PET-MAD, 10 runs (279 atoms): 1,288 to 1,830 s each on 16 vCPUs (AMD EPYC).", "r²SCAN relaxation of the stack in the DFT code, 10 runs (375 atoms): 251 to 563 s each on 16 vCPUs (Intel Xeon)."]}